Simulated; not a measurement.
{"formula": "YAg5Cl8", "space_group": "I-4", "property": "orbital make-up of the electronic states", "method": {"name": "r²SCAN, with Löwdin's projections of the states", "program": "our DFT code", "known_error": "In our tests on 61 crystals, our DFT code and VASP agreed within 0.05 eV on a centre and 1 point on a share nine times in ten, but another choice of orbitals often changes a share by 10 to 60% of itself, and typically moves a centre by 0.1 eV, or by 0.3 for an early metal's d and 0.7 for a metal's p."}, "notes": ["Our DFT code projects the states on free atoms' orbitals, made orthogonal by Löwdin's method, and our own script averages over energy, so counts and shares are approximate.", "A shell's centre is the mean energy of the middle 80% of its filled states, over all its element's atoms, and its marks are the means around their 10% and 90% points. Its count includes its share of the bonds, so a formally empty shell has one too.", "Energies are from the valence-band top, and states are counted down to −12 eV, or −17 for Y 4d and Cl 3p. A shell may have gaps between its marks, so its centre is a mean and needn't be a level. Weight in a distant band can pull a mark far out, and the centre too.", "The shares of the highest filled and the lowest empty state are means over any states that are degenerate with them. Those within 0.3 eV can differ, since a flatter band nearby can outweigh that state.", "The d shell of Y is wide enough to take in part of the neighbours' states, so its weight in the filled states can be too high.", "The remaining notes are on the crystal's structure and ground state.", "r²SCAN puts Cu's and Ag's filled d levels too high, so such a compound's gap is typically 1 to 2 eV too narrow, and can close."], "caution": "Some of these results are doubtful; see the notes after them.", "structure": {"cell": {"a": 8.647, "c": 8.264}, "sites": [["Ag", "2a", 0, 0, 0], ["Ag", "8g", 0.1267, 0.2496, 0.6559], ["Y", "2c", 0, 0.5, 0.25], ["Cl", "8g", 0.0289, 0.3064, 0.9522], ["Cl", "8g", 0.0448, 0.2062, 0.3387]], "relaxed_in": "r²SCAN", "starting_structure": "a calculated one from the Alexandria database"}, "values": {"filled_shells": {"Ag 4d": {"electrons_per_atom": 9.9, "centre_eV": -2.05, "lower_mark_eV": -3.7, "upper_mark_eV": -0.9}, "Y 4d": {"electrons_per_atom": 1.6, "centre_eV": null, "lower_mark_eV": null, "upper_mark_eV": -1.5}, "Cl 3p": {"electrons_per_atom": 5.5, "centre_eV": -3.12, "lower_mark_eV": -4.6, "upper_mark_eV": -0.9}}, "shares_within_0.3_eV_of_the_valence_band_top_percent": {"Cl 3p": 50, "Ag 4d": 48, "the rest": 1}, "shares_within_0.3_eV_of_the_conduction_band_bottom_percent": {"Cl 3p": 6, "Y 4d": 2, "Ag 4d": 1, "the rest": 91}, "shares_of_the_highest_filled_state_percent": {"Cl 3p": 54, "Ag 4d": 45, "the rest": 1}, "shares_of_the_lowest_empty_state_percent": {"Cl 3p": 3, "Y 4d": 2, "Ag 4d": 2, "the rest": 94}}, "ground_state": {"method": "r²SCAN", "program": "our DFT code", "energy_above_hull_meV_per_atom": 31, "magnetic_order": "none"}, "notes_on_the_results": {"notes": ["Part of Y 4d lies far down, among the s bands, which pull its lower mark down to −15.1 eV, and can pull its centre too, which comes out at −5.06 eV, so neither is given as a value.", "The rest of the states lies in shells that aren't named, such as most elements' outer s, or in no orbital, as between the atoms. At the conduction-band bottom it is so large that the named shells are a poor description. Most metals' empty p shells aren't projected on, so their neighbours' counts and shares take in part of that weight."]}, "run_times": {"this_property": ["Our DFT code, r²SCAN single point with density of states (14 atoms, 5×5×5 k-mesh, 10×10×10 k-mesh for the density of states): 58 s on 16 vCPUs (Intel Xeon)."]}}